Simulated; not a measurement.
{"formula": "CrV2Te6", "space_group": "C2/m", "property": "relaxed structure and formation energy", "method": {"name": "r²SCAN+rVV10", "program": "dft", "known_error": "On layered crystals in our tests, it missed measured formation enthalpies by 0.08 eV per atom and volumes by 1.9% on average. Its competing phases and elements may have used any of our builds. Put on one zero, their energies agreed within 0.13 meV per atom in nine of ten, but about one magnetic run in fifty ended in another state."}, "notes": ["A learned potential took the relaxation's first steps, and DFT finished it. No distortion of lower symmetry was looked for, except any that an order of spins or orbitals brings, so the crystal may be unstable against one.", "The values with spin–orbit coupling rest on a further run, with no atom moved and the spins started along c. All the others leave it out.", "The hull is built from a list of measured and predicted phases of these elements, in the same method. Most of those were relaxed by a learned potential and then loosely by DFT, which in a few left the potential's cell as it was.", "In our tests the cohesive energies of 22 transition metals missed by 0.4 eV per atom on average, and a compound carries its elements' errors in proportion.", "The states at the Fermi level are averaged over about 0.1 eV.", "A label such as Te1 counts that element's sites, in the structure's order.", "The formation energy is relative to antiferromagnetic bcc Cr, bcc V and trigonal Te.", "r²SCAN+rVV10 can give a metal moments that are too large, or that the real one lacks, and can choose the wrong order."], "caution": "Some of these results are doubtful; see the notes after them.", "structure": {"cell": {"a": 17.165, "b": 3.655, "c": 7.945, "beta": 107.15}, "sites": [["Cr", "2a", 0, 0, 0], ["V", "4i", 0.3238, 0, 0.6469], ["Te", "4i", 0.1649, 0, 0.0931], ["Te", "4i", 0.1626, 0, 0.5935], ["Te", "4i", 0.4928, 0, 0.7481]], "relaxed_in": "r²SCAN+rVV10", "before_relaxation": {"source": "a calculated one from the Alexandria database", "space_group": "C2/m", "cell": {"a": 17.54, "b": 3.65, "c": 8.214, "beta": 110.23}, "sites": [["Cr", "2a", 0, 0, 0], ["V", "4i", 0.3238, 0, 0.6463], ["Te", "4i", 0.164, 0, 0.098], ["Te", "4i", 0.1636, 0, 0.5871], ["Te", "4i", 0.4924, 0, 0.754]]}}, "values": {"formation_energy_eV_per_atom": -0.413, "energy_above_hull_meV_per_atom": 79, "cohesive_energy_eV_per_atom": 3.59, "band_gap_eV": 0.0, "states_at_fermi_level_per_eV_per_atom": 0.41, "unenhanced_sommerfeld_coefficient_mJ_per_K2_per_mol_of_atoms": 0.97, "density_g_per_cm3": 6.41, "volume_Å3_per_atom": 26.46, "magnetic_order": "ferromagnetic", "kind_of_order_is_decided_in_this_method": false, "net_moment_μB_per_formula_unit": 5.22, "formation_energy_with_spin_orbit_eV_per_atom": -0.413, "band_gap_with_spin_orbit_eV": 0.0, "states_at_fermi_level_with_spin_orbit_per_eV_per_atom": 0.42, "dimensions_of_bonding": 2, "is_polar": false, "nearest_neighbours_Å": {"V–Te": 2.67, "Cr–Te": 2.69}, "neighbours": {"Cr": "6 Te (4 at 2.69 and 2 at 2.71 Å) [CrTe₆ octahedron, angles 86 to 94°]", "V": "6 Te at 2.67 to 2.77 Å [VTe₆ octahedron, angles 84 to 101°]", "Te1": "1 Cr at 2.71 Å and 2 V at 2.72 Å", "Te2": "3 V (1 at 2.67 and 2 at 2.70 Å)", "Te3": "2 Cr at 2.69 Å and 1 V at 2.77 Å"}, "shortest_distances_of_other_pairs_Å": {"V–V": 3.42, "Cr–Cr": 3.65, "Cr–V": 3.92}, "lowest_mixture_of_other_formulas": [{"formula": "VTe2", "space_group": "Pa-3", "share_of_atoms": 0.667, "formation_energy_eV_per_atom": -0.547, "structure_is_by_analogy": true}, {"formula": "Cr5Te8", "space_group": "C2/m", "share_of_atoms": 0.289, "formation_energy_eV_per_atom": -0.442, "structure_is_from": "the Materials Project"}, {"formula": "Te", "share_of_atoms": 0.044}], "energy_above_that_mixture_meV_per_atom": 79}, "notes_on_the_results": {"notes": ["Through its 6 Te, Cr shares edges with 2 Cr and 4 V. Through its 6 Te, V shares edges with 2 Cr and 4 V.", "The strongest bonds, judged by their lengths, form layers, and the shortest contact between those is Te–Te at 3.93 Å.", "Another structure of this formula, one from OQMD in space group C2/m too but with its atoms arranged differently, lies 12 meV per atom below the crystal. That structure has a formation energy of −0.424 eV per atom and 25.8 Å³ per atom, and is listed with 9 atoms in its primitive cell. On its own mesh of k-points, that structure's gap is zero in r²SCAN+rVV10 (a full calculation may find another magnetic order, and a gap that differs by about 1 eV).", "The magnetic order is undecided, since the lowest states are too close to rank with confidence."]}, "run_times": {"relaxation_and_ground_state": ["The learned potential PET-OMat, first guess at the structure, which DFT may not use (9 atoms): 11 s on 4 vCPUs (AMD EPYC).", "r²SCAN+rVV10 single point, 2 runs (9 atoms): 16 s (40 k-points, spin-polarised) and 17 s (160 k-points, light settings) on 4 vCPUs (AMD EPYC).", "r²SCAN+rVV10 single point, 17 runs (spin-polarised, light settings): from 9 s (9 atoms, 160 k-points) to 57 s (36 atoms, 60 k-points) on 16 vCPUs (AMD EPYC), summing to 5.2 min.", "r²SCAN+rVV10 relaxation, 7 runs (spin-polarised): from 22 s (9 atoms, 160 k-points, 5 steps) to 8.1 min (36 atoms, 120 k-points, 6 steps) on 16 vCPUs (AMD EPYC), summing to 15 min.", "r²SCAN+rVV10 single point with band energies (9 atoms, 450 k-points, bands at 282 k-points, spin-polarised): 40 s on 16 vCPUs (AMD EPYC).", "r²SCAN+rVV10 single point with density of states (9 atoms, 96 k-points, 768-point k-mesh for the density of states, spin-polarised): 25 s on 16 vCPUs (AMD EPYC).", "r²SCAN+rVV10+SOC single point with density of states (9 atoms, 96 k-points, 768-point k-mesh for the density of states): 66 s on 16 vCPUs (AMD EPYC).", "Together these used 6.1 vCPU-hours."]}}